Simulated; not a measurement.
{"formula": "Zn(OH)F", "space_group": "Pnma", "property": "Bader charges", "method": {"name": "r²SCAN, with Bader's analysis of the density", "program": "our DFT code", "known_error": "In our tests on over 100 crystals, our DFT code's and VASP's mean charges of an element differed by 0.01 e in the median, and by about 0.3 e at most, in perchlorates, where our DFT code's match a calculation with all the electrons."}, "notes": ["A Bader charge is not an oxidation state: in a salt it's usually smaller, and in an alloy it also counts how the atoms share the space.", "Our own script averages the atoms' charges, and gives any maximum of the density on a bond between two like atoms of a non-metal or metalloid to those atoms.", "The remaining notes are on the crystal's structure and ground state.", "A real form can lie above another if it is made at high pressure or temperature. DFT can also misrank two forms, as r²SCAN puts rutile above anatase, and hcp Co above bcc.", "The gap in r²SCAN is typically 20 to 30% too narrow, by our tests."], "caution": "The crystal's structure or ground state is in some doubt; see the notes after the results.", "values": {"mean_charges_e": {"Zn": 1.45, "O": -1.28, "H": 0.61, "F": -0.79}, "mean_basin_volumes_Å3": {"Zn": 8.9, "O": 13.6, "H": 1.9, "F": 13.0}}, "structure": {"cell": {"a": 10.312, "b": 3.127, "c": 4.63}, "sites": [["Zn", "4c", 0.1286, 0.25, 0.0153], ["O", "4c", 0.4462, 0.25, 0.29], ["H", "4c", 0.4213, 0.25, 0.0884], ["F", "4c", 0.3007, 0.25, 0.7811]], "relaxed_in": "r²SCAN", "starting_structure": "a measured one from the Crystallography Open Database"}, "ground_state": {"method": "r²SCAN", "program": "our DFT code", "energy_above_hull_meV_per_atom": 25, "magnetic_order": "none"}, "notes_on_the_results": {"notes": ["The remaining notes are on the crystal's structure and ground state.", "The crystal lies 25 meV per atom above another structure of this formula, one built by analogy with a form of CdOHF, in space group P2_12_12_1."]}, "run_times": {"this_property": ["Our DFT code, r²SCAN single point with Bader charges (16 atoms, 240 k-points): 22 s on 4 vCPUs (AMD EPYC)."]}}